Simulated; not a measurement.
{"material": "amorphous Ge₂₁Sn₉Se₆₅Te₅", "family": "infrared chalcogenide glasses", "design": {"base": "Se", "second": "Ge", "second_percent": 21, "third": "Te", "third_percent": 5, "fourth": "Sn", "fourth_percent": 9}, "nominal_atomic_percent": {"Ge": 21.0, "Se": 65.0, "Sn": 9.0, "Te": 5.0}, "method": "One cell of this glass, which learned potentials quenched from the melt and DFT then relaxed. One cell's values scatter about the glass's. The melts were cooled under a load, which was chosen to bring six trial glasses near their measured densities. So fast a quench leaves more disorder than a real glass has, and the composition may really crystallise or unmix. VASP then calculated the cells in r²SCAN+rVV10 at one k-point, without spin. A cell counts as relaxed if no force is over 0.15 eV/Å. A learned potential proposes how the ions follow a strain or a field, and directions in which it slides are pinned. That can leave one cell's modulus a fifth too high. The moduli are Voigt's averages, an upper bound. Neighbours are counted within 0.4 Å of the sum of their covalent radii but not across four-membered rings, and their means are over the atoms. The mean bond length averages each kind of bond's median. The formation energy is from the elements' crystals and molecules, whose runs had their own cutoff and k-meshes, with no correction. The electrons' responses are plain r²SCAN's. The spectrum is of independent electrons on a finer mesh, with the empty bands raised by HSE06's shift. Tauc's line is fitted where α is 100,000 to 400,000 per cm. The index is at 1550 nm, from that spectrum alone. The index leaves out the defects' absorption, below the Tauc gap or under 0.25 eV in r²SCAN. A nearly gapless cell's index can be a fifth from the others'.", "check_against_measurements": {"summary": "Against measurements on chalcogenide films and glasses, this method's mean error, and its root-mean-square error in a change, were: density 3% low and 4% (32 cases, and 1 with no value); Young's modulus 14% low and 20% (32 cases); index 7% high and 11% (18 cases); dielectric constant κ 4% high and 24% (8 cases, and 2 with no value); Tauc gap 22% low and 29% (27 cases). Over amorphous materials of all sorts, they were 1% high and 2% for 50 bond lengths, and 1% high and 13% for 53 coordination numbers. Between like materials the Tauc gap did no better than predicting no change. There were too few cases to judge dielectric constant κ. No formation energy or thermal conductivity was compared.", "properties": {"density": {"bar": "met", "least_change_taken_as_resolved": "10%"}, "Young's modulus": {"bar": "missed, with an error in a change of 20%, against a bar of 13% and 44% for predicting no change", "least_change_taken_as_resolved": "22%"}, "refractive index": {"bar": "missed, with an error in a change of 11%, against a bar of 3.5% and 22% for predicting no change", "least_change_taken_as_resolved": "13%"}, "mean bond length": {"bar": "missed, with an error in a change of 2.7% among films, against a bar of 2% and 22% for predicting no change", "least_change_taken_as_resolved": "4%"}, "mean coordination number": {"bar": "missed, with an error in a change of 13% (15% among films), against a bar of 10% and 69% for predicting no change", "least_change_taken_as_resolved": "17%"}}, "failed": {"Tauc gap, between like materials": "an error in a change of 29%, against a bar of 9% and 24% for predicting no change"}}, "atoms_in_the_cell": {"Ge": 21, "Se": 65, "Sn": 9, "Te": 5}, "density_g_per_cm3": 4.675, "youngs_modulus_gpa": 19.481, "mean_coordination": 2.6, "mean_bond_length_angstrom": 2.462, "formation_energy_ev_per_atom": -0.2, "static_dielectric_constant": 11.43, "refractive_index": 2.796, "tauc_gap_ev": 1.306, "bulk_modulus_gpa": 15.655, "shear_modulus_gpa": 7.536, "electronic_dielectric_constant": 7.577, "hse06_gap_between_levels_at_gamma_ev": 1.188, "failures": [], "structure_from_the_learned_potential": {"cubic_cell_side_angstrom": 14.362, "positions_angstrom": {"Ge": [[4.439, 9.533, 3.52], [10.387, 12.449, 14.087], [2.969, 3.7, 9.596], [13.109, 13.748, 1.811], [4.653, 1.365, 11.928], [1.7, 4.961, 2.563], [5.666, 8.523, 0.344], [13.972, 4.613, 8.459], [11.696, 9.271, 12.446], [7.806, 6.947, 12.342], [0.897, 9.089, 3.011], [9.15, 0.824, 13.256], [6.248, 13.646, 5.361], [2.16, 3.873, 6.011], [7.7, 10.196, 5.836], [3.571, 2.729, 0.269], [7.77, 7.5, 3.152], [12.556, 13.503, 8.485], [0.244, 9.383, 13.588], [10.8, 10.634, 7.315], [9.843, 5.27, 3.515]], "Se": [[11.618, 0.636, 6.84], [11.583, 0.985, 2.727], [9.181, 2.965, 14.25], [11.343, 7.827, 10.576], [2.456, 9.525, 4.795], [7.615, 5.215, 2.537], [4.124, 13.064, 4.365], [8.344, 5.011, 11.074], [9.704, 10.508, 12.899], [10.494, 12.161, 5.479], [3.625, 4.768, 7.601], [7.955, 5.258, 8.089], [0.383, 6.686, 9.19], [7.669, 1.779, 3.247], [12.759, 8.022, 14.201], [4.978, 11.686, 2.66], [7.719, 9.104, 1.441], [14.175, 12.698, 6.859], [5.228, 10.602, 13.811], [4.157, 7.755, 2.021], [5.969, 1.158, 6.682], [13.483, 10.774, 12.028], [12.781, 9.392, 7.728], [3.352, 4.931, 4.224], [2.277, 1.499, 5.928], [9.587, 6.907, 13.923], [13.425, 3.456, 13.809], [7.377, 8.794, 10.908], [2.107, 8.235, 12.677], [10.898, 11.965, 9.272], [0.383, 13.351, 3.519], [0.794, 2.782, 9.497], [11.79, 11.754, 1.517], [7.955, 13.849, 3.7], [7.026, 4.878, 5.96], [1.874, 12.101, 12.202], [2.443, 1.463, 12.875], [11.555, 5.21, 1.936], [2.708, 4.937, 0.408], [0.195, 6.829, 2.559], [3.297, 5.103, 11.407], [10.528, 3.841, 5.263], [1.243, 10.519, 1.118], [9.871, 7.551, 4.191], [14.224, 4.457, 6.093], [11.3, 14.281, 12.89], [5.786, 6.488, 13.511], [4.694, 2.045, 9.679], [14.337, 0.073, 14.331], [5.718, 2.689, 13.604], [6.58, 11.9, 6.973], [13.481, 14.274, 10.455], [11.702, 4.018, 8.814], [6.212, 8.416, 4.954], [8.948, 9.128, 7.521], [5.279, 13.417, 11.913], [8.246, 13.42, 0.191], [1.919, 9.609, 8.714], [12.294, 3.719, 11.753], [13.215, 9.813, 3.934], [9.115, 10.848, 4.049], [0.069, 3.236, 2.817], [8.153, 1.45, 11.189], [9.266, 0.84, 7.312], [3.82, 1.406, 2.204]], "Sn": [[10.458, 5.832, 7.227], [2.395, 13.315, 0.225], [10.683, 5.728, 11.9], [1.772, 14.022, 10.302], [11.466, 2.828, 0.979], [0.739, 5.961, 11.76], [1.572, 1.276, 3.49], [3.744, 10.218, 11.536], [8.077, 2.527, 5.684]], "Te": [[7.35, 13.569, 10.403], [4.117, 8.568, 7.92], [5.152, 7.477, 10.245], [13.223, 7.947, 5.714], [2.008, 12.147, 7.975]]}}, "structure_relaxed_by_dft": {"cubic_cell_side_angstrom": 14.376, "positions_angstrom": {"Ge": [[4.404, 9.49, 3.52], [10.435, 12.506, 14.093], [3.02, 3.725, 9.605], [13.163, 13.799, 1.785], [4.634, 1.375, 11.916], [1.704, 4.976, 2.596], [5.655, 8.524, 0.349], [13.985, 4.693, 8.538], [11.72, 9.288, 12.428], [7.842, 6.964, 12.371], [0.898, 9.101, 2.967], [9.149, 0.867, 13.263], [6.19, 13.664, 5.342], [2.144, 3.917, 6.044], [7.673, 10.208, 5.82], [3.597, 2.705, 0.315], [7.775, 7.496, 3.169], [12.556, 13.519, 8.442], [0.292, 9.36, 13.548], [10.768, 10.577, 7.346], [9.867, 5.241, 3.567]], "Se": [[11.616, 0.648, 6.8], [11.695, 1.023, 2.788], [9.223, 2.998, 14.286], [11.251, 7.902, 10.546], [2.437, 9.43, 4.809], [7.643, 5.215, 2.555], [4.03, 12.997, 4.439], [8.347, 4.997, 11.112], [9.751, 10.553, 12.925], [10.523, 12.067, 5.467], [3.696, 4.746, 7.598], [7.858, 5.034, 8.187], [0.384, 6.729, 9.361], [7.672, 1.741, 3.214], [12.812, 7.973, 14.127], [4.832, 11.676, 2.66], [7.689, 9.119, 1.47], [14.161, 12.705, 6.822], [5.176, 10.61, 13.872], [4.14, 7.714, 2.007], [5.909, 1.221, 6.584], [13.523, 10.79, 12.026], [12.794, 9.38, 7.689], [3.368, 4.908, 4.247], [2.073, 1.522, 6.0], [9.647, 6.873, 13.928], [13.484, 3.63, 13.906], [7.41, 8.821, 10.952], [2.163, 8.237, 12.627], [10.892, 11.984, 9.26], [0.497, 13.344, 3.416], [0.825, 2.829, 9.495], [11.852, 11.797, 1.496], [7.855, 13.825, 3.635], [7.063, 4.837, 5.947], [1.906, 12.09, 12.234], [2.434, 1.496, 12.881], [11.565, 5.187, 1.968], [2.788, 4.934, 0.482], [0.188, 6.836, 2.532], [3.465, 5.133, 11.391], [10.551, 3.783, 5.302], [1.339, 10.483, 1.053], [9.883, 7.553, 4.198], [14.235, 4.587, 6.159], [11.314, 0.001, 12.899], [5.846, 6.469, 13.571], [4.711, 2.04, 9.66], [14.326, 0.126, 14.287], [5.729, 2.641, 13.624], [6.634, 11.951, 6.971], [13.495, 14.285, 10.416], [11.728, 4.06, 8.907], [6.176, 8.4, 4.969], [8.88, 9.127, 7.552], [5.283, 13.447, 11.962], [8.253, 13.424, 0.129], [1.903, 9.7, 8.766], [12.406, 3.791, 11.806], [13.202, 9.83, 3.847], [9.134, 10.788, 4.043], [0.064, 3.26, 2.849], [8.123, 1.475, 11.196], [9.246, 0.752, 7.258], [3.849, 1.373, 2.252]], "Sn": [[10.296, 5.799, 7.31], [2.356, 13.353, 0.239], [10.717, 5.741, 11.847], [1.759, 14.033, 10.38], [11.524, 2.818, 0.979], [0.873, 5.9, 11.874], [1.584, 1.303, 3.511], [3.838, 10.301, 11.498], [8.106, 2.495, 5.659]], "Te": [[7.325, 13.598, 10.405], [4.051, 8.589, 7.915], [5.15, 7.545, 10.217], [13.18, 7.977, 5.623], [1.988, 12.213, 7.957]]}}, "run_times": ["melt and quench on a learned NEP in LAMMPS, and an anneal on PET-MAD-S 1.6, 6 runs (100 atoms): 1,240 to 1,311 s each on 4 vCPUs (AMD EPYC).", "r²SCAN+rVV10 relaxation in VASP, 6 runs (100 atoms): 534 to 1,262 s each on 16 vCPUs (AMD EPYC).", "r²SCAN response to a field in VASP, 4 runs (100 atoms): 1,930 to 3,535 s each on 16 vCPUs (AMD EPYC).", "r²SCAN+rVV10 elastic constants in VASP, 6 runs (100 atoms): 931 to 1,303 s each on 16 vCPUs (AMD EPYC).", "HSE06 levels in VASP, 4 runs (100 atoms): 247 to 294 s each on 16 vCPUs (AMD EPYC).", "r²SCAN optical spectrum in VASP, 4 runs (100 atoms): 627 to 743 s each on 16 vCPUs (AMD EPYC).", "r²SCAN+rVV10 force constants in VASP, 3 runs (100 atoms): 628 to 682 s each on 16 vCPUs (AMD EPYC)."]}